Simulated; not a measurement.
{"formula": "Zn3PBr2F", "space_group": "Pm", "property": "relaxed structure and formation energy", "method": {"name": "r²SCAN+rVV10", "program": "dft"}, "notes": ["A learned potential took the relaxation's first steps, and DFT finished it. No distortion of lower symmetry was looked for, except any that an order of spins or orbitals brings, so the crystal may be unstable against one.", "The hull is built from a list of measured and predicted phases of these elements, in the same method. Most of those were relaxed by a learned potential and then loosely by DFT, which in a few left the potential's cell as it was.", "A label such as Zn1 counts that element's sites, in the structure's order.", "Our list of phases has no other structure of this formula, so none was compared.", "The gap in r²SCAN+rVV10 is typically 20 to 30% too narrow, by our tests."], "values": {"formation_energy_eV_per_atom": -1.038, "energy_above_hull_meV_per_atom": 57, "cohesive_energy_eV_per_atom": 2.82, "band_gap_eV": 2.16, "gap_is_direct": true, "least_direct_gap_eV": 2.16, "density_g_per_cm3": 3.84, "volume_Å3_per_atom": 25.11, "magnetic_order": "none", "dimensions_of_bonding": 3, "is_polar": true, "nearest_neighbours_Å": {"Zn–F": 1.9, "Zn–P": 2.25, "Zn–Br": 2.51}, "neighbours": {"Zn1 and Zn2": "1 F at 1.90 to 1.94 Å, 1 P at 2.25 to 2.26 Å and 2 Br at 2.51 to 2.58 Å [ZnFPBr₂ tetrahedron, angles 101 to 132°]", "Zn3": "2 P at 2.27 Å (123° apart) and 2 Br at 2.57 and 2.61 Å [ZnP₂Br₂ tetrahedron, angles 99 to 123°]", "P": "4 Zn (1 at 2.25, 1 at 2.26 and 2 at 2.27 Å)", "Br1": "3 Zn (2 at 2.51 and 1 at 2.61 Å)", "Br2": "3 Zn (1 at 2.57 and 2 at 2.58 Å)", "F": "2 Zn at 1.90 and 1.94 Å (132° apart)"}, "shortest_distances_of_other_pairs_Å": {"Zn–Zn": 3.49}, "lowest_mixture_of_other_formulas": [{"formula": "Zn3PBr3", "space_group": "Pm", "share_of_atoms": 0.667, "formation_energy_eV_per_atom": -0.755, "structure_is_from": "the Materials Project"}, {"formula": "ZnF2", "space_group": "P4_2/mnm", "share_of_atoms": 0.214, "formation_energy_eV_per_atom": -2.619, "structure_is_from": "the Materials Project"}, {"formula": "Zn3P2", "space_group": "P4_2/nmc", "share_of_atoms": 0.119, "formation_energy_eV_per_atom": -0.256, "structure_is_from": "the Materials Project"}], "energy_above_that_mixture_meV_per_atom": 57}, "structure": {"cell": {"a": 6.433, "b": 3.988, "c": 6.893, "beta": 96.46}, "sites": [["Zn", "1a", 0, 0, 0], ["Zn", "1a", 0.4956, 0, 0.7491], ["Zn", "1b", 0.0287, 0.5, 0.5875], ["P", "1a", 0.1433, 0, 0.7153], ["Br", "1b", 0.0803, 0.5, 0.2174], ["Br", "1b", 0.6265, 0.5, 0.5585], ["F", "1a", 0.6969, 0, 0.9733]], "relaxed_in": "r²SCAN+rVV10", "before_relaxation": {"source": "a calculated one, made by putting other elements into a structure from the Materials Project or the Crystallography Open Database and relaxing it with the learned potential PET-OMat", "space_group": "Pm", "cell": {"a": 6.567, "b": 4.044, "c": 7.087, "beta": 94.72}, "sites": [["Zn", "1a", 0, 0, 0], ["Zn", "1a", 0.4972, 0, 0.7507], ["Zn", "1b", 0.0374, 0.5, 0.5936], ["P", "1a", 0.1483, 0, 0.7178], ["Br", "1b", 0.0728, 0.5, 0.2162], ["Br", "1b", 0.6357, 0.5, 0.5651], ["F", "1a", 0.6967, 0, 0.9689]]}}, "notes_on_the_results": {"notes": ["Through their 1 P, 2 Br and 1 F, Zn1 and Zn2 each share corners with 8 Zn (Zn–P/F/Br–Zn 101 to 132°). Through its 2 P and 2 Br, Zn3 shares corners with 10 Zn (Zn–P/Br–Zn 101 to 123°).", "The formation energy is relative to hcp Zn, black P (measured enthalpies usually start from red P or else from white P, which lies higher), solid Br₂ and F₂ molecules.", "No moments survive from a start with parallel spins.", "The band gap is direct, at Γ."], "on_the_method": {"known_error": "On compounds with a large volume per atom in our tests, it missed measured formation enthalpies by 0.06 eV per atom and volumes by 1.7% on average. Its competing phases and elements may have used any of our builds. Put on one zero, their energies agreed within 0.13 meV per atom in nine of ten, but about one magnetic run in fifty ended in another state."}}, "run_times": {"relaxation_and_ground_state": ["The learned potential PET-MAD, first guess at the structure, which DFT may not use (7 atoms): 12 s on 4 vCPUs (AMD EPYC).", "r²SCAN+rVV10 single point, 2 runs (7 atoms): 13 s (240 k-points) and 16 s (54 k-points, spin-polarised) on 4 vCPUs (Intel Xeon).", "r²SCAN+rVV10 relaxation (7 atoms, 54 k-points, 5 steps): 14 s on 4 vCPUs (Intel Xeon).", "r²SCAN+rVV10 single point with band energies (7 atoms, 54 k-points, bands at 124 k-points): 12 s on 16 vCPUs (Intel Xeon).", "r²SCAN+rVV10 single point with band energies (7 atoms, 54 k-points, bands at 11 k-points): 7 s on 4 vCPUs (Intel Xeon).", "Together these used 7.3 vCPU-minutes."]}}